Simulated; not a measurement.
{"formula": "CaRu4P12", "space_group": "Im-3", "property": "Bader charges", "method": {"name": "r²SCAN, with Bader's analysis of the density", "program": "our DFT code", "known_error": "In our tests on over 100 crystals, our DFT code's and VASP's mean charges of an element differed by 0.01 e in the median, and by about 0.3 e at most, in perchlorates, where our DFT code's match a calculation with all the electrons."}, "notes": ["A Bader charge is not an oxidation state: in a salt it's usually smaller, and in an alloy it also counts how the atoms share the space.", "Our own script averages the atoms' charges, and gives any maximum of the density on a bond between two like atoms of a non-metal or metalloid to those atoms.", "Electrons between the atoms, as in an electride, count as an atom's unless the density has a maximum there."], "values": {"mean_charges_e": {"Ca": 1.47, "Ru": 0.05, "P": -0.14}, "mean_basin_volumes_Å3": {"Ca": 12.9, "Ru": 15.4, "P": 15.6}}, "structure": {"cell": {"a": 8.059}, "sites": [["Ca", "2a", 0, 0, 0], ["Ru", "8c", 0.25, 0.25, 0.25], ["P", "24g", 0, 0.1426, 0.3589]], "relaxed_in": "r²SCAN", "starting_structure": "a calculated one from the Alexandria database"}, "ground_state": {"method": "r²SCAN", "program": "our DFT code", "energy_above_hull_meV_per_atom": 29, "magnetic_order": "none"}, "run_times": {"this_property": ["Our DFT code, r²SCAN single point with Bader charges (17 atoms, 7×7×7 k-mesh): 34 s on 4 vCPUs (AMD EPYC)."]}}